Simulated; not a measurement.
{"formula": "Eu2AgSi3", "space_group": "Fddd", "property": "Mössbauer parameters", "of": {"nucleus": "151Eu"}, "method": {"name": "r²SCAN", "program": "dft", "known_error": "In our tests its isomer shifts missed 26 measured ones by 1.3 mm/s on average, of a range of 14."}, "notes": ["The parameters are for atoms at rest. Velocities are for the γ ray of 21.54 keV. The coupling is eQVzz, for the ground level's tabulated quadrupole moment Q of +903 mb (Stone, IAEA, INDC(NDS)-0833, 2021). A site's number counts its element's sites in the structure's order.", "The isomer shift is against EuF₃, from the density at the nucleus by a straight line that is fitted to the measured shifts of 26 sites. It spreads the shifts of Eu(II) about half as widely again as they are measured. For Eu(III) it has held only in oxides and a fluoride. Beside Cl and Br, r²SCAN left that ion partly divalent, and its shift 4 mm/s too low. We haven't compared this nucleus's calculated couplings with measured ones.", "Spin–orbit coupling is left out, which can move the gradients at and beside Eu. In our tests it moved some heavy elements' by next to nothing, and Bi's in Bi₂Se₃ by over half.", "The gradients are those of the magnetic state, whose order, uneven filling of the orbitals or slight distortion can give a site a gradient or an asymmetry that the structure's symmetry forbids.", "In a metal, Eu that is really trivalent or of intermediate valence can come out too nearly divalent, with a shift that is several mm/s too low.", "The remaining notes are on the crystal's structure and ground state.", "r²SCAN puts Eu's filled 4f levels too high, which narrows the gap of a compound of divalent Eu or closes it, and its volume can be 5% too small.", "r²SCAN can choose the wrong magnetic order in a metal."], "structure": {"origin_choice": 2, "cell": {"a": 8.37, "b": 14.508, "c": 17.586}, "sites": [["Eu", "16g", 0.125, 0.125, 0.0006], ["Eu", "16g", 0.125, 0.125, 0.5017], ["Ag", "16f", 0.125, 0.2919, 0.125], ["Si", "16f", 0.125, 0.4631, 0.125], ["Si", "32h", 0.1172, 0.2941, 0.8773]], "relaxed_in": "r²SCAN", "starting_structure": "a measured one from the Crystallography Open Database"}, "values": {"sites": {"Eu1": {"isomer_shift_mm_per_s": -9.4, "quadrupole_coupling_mm_per_s": -1.49, "Vzz_1e21_V_per_m2": -1.19, "asymmetry": 0.34, "Vzz_axis": "along c"}, "Eu2": {"isomer_shift_mm_per_s": -9.0, "quadrupole_coupling_mm_per_s": -1.59, "Vzz_1e21_V_per_m2": -1.26, "asymmetry": 0.33, "Vzz_axis": "along c"}}, "mean_isomer_shift_mm_per_s": -9.2}, "ground_state": {"method": "r²SCAN", "program": "dft", "energy_above_hull_meV_per_atom": 0, "magnetic_order": "ferromagnetic"}, "notes_on_the_results": {"notes": ["No hyperfine field is given, since in our tests at Eu and Gd its contact part was 3 to 8 times the whole measured field."]}, "run_times": {"this_property": ["r²SCAN single point with electric field gradients, 2 runs (24 atoms, spin-polarised): 2.2 min (192 k-points) and 4.7 min (8×8×8 k-mesh) on 16 vCPUs (AMD EPYC)."]}}